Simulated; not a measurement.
{"formula": "Ce3As2N2", "space_group": "C2/m", "property": "spin–orbit splittings at the band edges", "method": {"name": "r²SCAN with spin–orbit coupling", "program": "dft", "known_error": "In our tests on 11 semiconductors with no atom heavier than tellurium, r²SCAN's split-off energies were typically 5% under the measured ones (in Carrier and Wei, arXiv:cond-mat/0403409), while its gaps are usually too narrow, and its spin splittings have had only one test against measurement (Sakano et al., arXiv:1205.3005)."}, "notes": ["The bands, and so the gap, were made self-consistent with spin–orbit coupling, with no atom moved.", "The crystal has an inversion, which with time reversal keeps every level twofold, so no band's spins are split.", "Coordinates of k are in the reciprocal axes of the conventional cell."], "caution": "The crystal's structure or ground state is in some doubt; see the notes after the results.", "structure": {"cell": {"a": 12.378, "b": 3.951, "c": 7.046, "beta": 122.09}, "sites": [["Ce", "2a", 0, 0, 0], ["Ce", "4i", 0.1917, 0, 0.7474], ["As", "4i", 0.4361, 0, 0.6545], ["N", "4i", 0.204, 0, 0.0863]], "relaxed_in": "r²SCAN", "starting_structure": "a calculated one from the Alexandria database"}, "values": {"r²SCAN_gap_without_the_coupling_eV": 0.47, "r²SCAN_gap_with_the_coupling_eV": 0.44, "valence_top_at": "near k = (0, 0.12, 0)", "conduction_bottom_at": "near k = (0.58, 0, −0.08)", "valence_spin_splitting_meV": 0, "valence_spin_splitting_coefficient_α_eV_Å": 0, "conduction_spin_splitting_meV": 0, "conduction_spin_splitting_coefficient_α_eV_Å": 0}, "ground_state": {"method": "r²SCAN", "program": "dft", "energy_above_hull_meV_per_atom": 19, "magnetic_order": "none"}, "notes_on_the_results": {"notes": ["Without the coupling, neither edge is a threefold level that lies clear of the other bands, so no split-off energy is given.", "The remaining notes are on the crystal's structure and ground state.", "In r²SCAN, a gap as narrow as this crystal's is often half the real one, or less."]}, "run_times": {"this_property": ["r²SCAN+SOC single point with band energies (7 atoms, 108 k-points, with a search for the band edges over many further k-points): 13 s on 16 vCPUs (AMD EPYC)."]}}